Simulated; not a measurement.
{"formula": "C21H17AsO", "space_group": "P2_1", "property": "orbital make-up of the electronic states", "method": {"name": "r²SCAN+rVV10, with Löwdin's projections of the states", "program": "our DFT code", "known_error": "In our tests on 61 crystals, our DFT code and VASP agreed within 0.05 eV on a centre and 1 point on a share nine times in ten, but another choice of orbitals often changes a share by 10 to 60% of itself, and typically moves a centre by 0.1 eV, or by 0.3 for an early metal's d and 0.7 for a metal's p."}, "notes": ["Our DFT code projects the states on free atoms' orbitals, made orthogonal by Löwdin's method, and our own script averages over energy, so counts and shares are approximate.", "A shell's centre is the mean energy of the middle 80% of its filled states, over all its element's atoms, and its marks are the means around their 10% and 90% points. Its count includes its share of the bonds, so a formally empty shell has one too.", "What a shell has below the lowest energy that is counted, as in the 2s bands of N, O and F, is left out, so its count can be short.", "Energies are from the valence-band top, and states are counted down to −12 eV, or −17 for As 4s. A shell may have gaps between its marks, so its centre is a mean and needn't be a level. Weight in a distant band can pull a mark far out, and the centre too.", "The shares of the highest filled and the lowest empty state are means over any states that are degenerate with them. Those within 0.3 eV can differ, since a flatter band nearby can outweigh that state.", "The rest of the states lies in shells that aren't named, such as most elements' outer s, or in no orbital, as between the atoms.", "The remaining notes are on the crystal's structure and ground state.", "In a crystal of molecules, the gap in r²SCAN+rVV10 was typically 35 to 45% narrower than by G₀W₀ in our tests."], "values": {"filled_shells": {"C 2p": {"electrons_per_atom": 2.8, "centre_eV": -4.99, "lower_mark_eV": -9.5, "upper_mark_eV": -1.4}, "H 1s": {"electrons_per_atom": 0.7, "centre_eV": -6.1, "lower_mark_eV": -10.0, "upper_mark_eV": -3.3}, "As 4s": {"electrons_per_atom": 1.5, "centre_eV": -9.2, "lower_mark_eV": -13.5, "upper_mark_eV": -1.7}, "As 4p": {"electrons_per_atom": 2.8, "centre_eV": -2.65, "lower_mark_eV": -6.6, "upper_mark_eV": -0.9}, "O 2p": {"electrons_per_atom": 4.1, "centre_eV": -5.07, "lower_mark_eV": -8.5, "upper_mark_eV": -1.6}}, "shares_within_0.3_eV_of_the_valence_band_top_percent": {"C 2p": 89, "O 2p": 9, "H 1s": 1, "the rest": 1}, "shares_within_0.3_eV_of_the_conduction_band_bottom_percent": {"C 2p": 89, "As 4p": 2, "O 2p": 2, "H 1s": 1, "As 4s": 1, "the rest": 5}, "shares_of_the_highest_filled_state_percent": {"C 2p": 90, "O 2p": 8, "H 1s": 1, "the rest": 1}, "shares_of_the_lowest_empty_state_percent": {"C 2p": 89, "O 2p": 2, "As 4p": 2, "H 1s": 1, "the rest": 6}}, "structure": {"cell": {"a": 11.534, "b": 6.022, "c": 12.568, "beta": 115.12}, "sites": [["C", "2a", 0.0017, -0.0068, 0.2779], ["C", "2a", 0.0125, 0.3573, 0.3616], ["C", "2a", 0.0596, 0.201, 0.3082], ["C", "2a", 0.0925, 0.8067, 0.6155], ["C", "2a", 0.1035, 0.4428, 0.6999], ["C", "2a", 0.1267, 0.1794, 0.0312], ["C", "2a", 0.1302, 0.0422, 0.943], ["C", "2a", 0.1504, 0.5996, 0.6466], ["C", "2a", 0.1908, 0.1137, 0.1476], ["C", "2a", 0.1992, 0.8441, 0.9712], ["C", "2a", 0.2611, 0.9133, 0.1772], ["C", "2a", 0.265, 0.779, 0.0878], ["C", "2a", 0.3118, 0.0175, 0.3757], ["C", "2a", 0.3244, 0.8658, 0.3017], ["C", "2a", 0.3453, 0.1779, 0.5692], ["C", "2a", 0.3579, 1, 0.5023], ["C", "2a", 0.3824, 0.1589, 0.6887], ["C", "2a", 0.4134, 0.8041, 0.5628], ["C", "2a", 0.434, 0.9598, 0.7463], ["C", "2a", 0.4521, 0.7832, 0.683], ["C", "2a", 0.4934, 0.2472, 0.0782], ["H", "2a", 0.0401, 0.8712, 0.2378], ["H", "2a", 0.0582, 0.5188, 0.3863], ["H", "2a", 0.0737, 0.3345, 0.0082], ["H", "2a", 0.0787, 0.0887, 0.8516], ["H", "2a", 0.1283, 0.9278, 0.5728], ["H", "2a", 0.1485, 0.2807, 0.723], ["H", "2a", 0.2008, 0.7403, 0.9014], ["H", "2a", 0.2315, 0.5608, 0.6281], ["H", "2a", 0.3192, 0.6253, 0.1099], ["H", "2a", 0.3052, 0.3337, 0.5259], ["H", "2a", 0.3778, 0.7123, 0.3314], ["H", "2a", 0.3712, 0.2957, 0.7397], ["H", "2a", 0.4015, 0.1981, 0.0771], ["H", "2a", 0.4264, 0.6635, 0.5151], ["H", "2a", 0.4828, 0.2722, 0.989], ["H", "2a", 0.4354, 0.6168, 0.8803], ["H", "2a", 0.5051, 0.129, 0.2742], ["As", "2a", 0.2147, 0.2766, 0.2885], ["O", "2a", 0.4629, 0.9531, 0.8624]], "relaxed_in": "r²SCAN+rVV10", "starting_structure": "a measured one from the Crystallography Open Database"}, "ground_state": {"method": "r²SCAN+rVV10", "program": "our DFT code", "energy_above_hull_meV_per_atom": 202, "magnetic_order": "none"}, "notes_on_the_results": {"notes": ["The remaining notes are on the crystal's structure and ground state.", "Its volume ends 8% smaller than in the measured structure from which it began. The calculation leaves out thermal and zero-point expansion."]}, "run_times": {"this_property": ["Our DFT code, r²SCAN+rVV10 single point with density of states (80 atoms, 36 k-points, 270-point k-mesh for the density of states): 7.0 min on 16 vCPUs (Intel Xeon)."]}}